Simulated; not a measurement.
{"formula": "Rb4NiF6", "space_group": "R-3c", "property": "refractive index and optical absorption", "method": {"name": "r²SCAN+U by independent particles, moved to HSE06's gap, without excitons, local fields, phonons or spin–orbit coupling", "program": "dft", "known_error": "We have no test on magnets, and in our tests on 54 other crystals with direct gaps over 1.2 eV, it missed the refractive index measured below the gap by 3% on average."}, "notes": ["In a magnet one shift for all transitions is crude, and those within an ion's own shell, which colour many such crystals, are missing.", "The onsets share the error of HSE06's gap. In our tests on 44 magnetic insulators of 3d metals, HSE06 missed the measured gap, mostly an edge of absorption, by 0.7 eV on average, and was usually too wide.", "The remaining notes are on the crystal's structure and ground state.", "In our tests on five chlorides and bromides, the gap in r²SCAN with a U was up to 1.5 eV too narrow. We have tested no fluoride, whose gap may be several eV too narrow.", "r²SCAN+U can choose the wrong magnetic order, or give one to a crystal that really has none."], "caution": "The crystal's structure or ground state is in some doubt; see the notes after the results.", "structure": {"cell": {"a": 10.398, "c": 13.215}, "sites": [["Rb", "6a", 0, 0, 0.25], ["Rb", "18e", 0.3649, 0, 0.25], ["Ni", "6b", 0, 0, 0], ["F", "36f", 0.0195, 0.1696, 0.4106]], "relaxed_in": "r²SCAN+U (U = 2.4 eV on Ni)", "starting_structure": "a calculated one from the Alexandria database"}, "values": {"refractive_index_at_long_wavelengths": 1.47, "electronic_permittivity": 2.17, "refractive_index_at_589_nm": 1.48, "birefringence_at_long_wavelengths": 0.003, "birefringence_at_589_nm": 0.004, "abbe_number": 82, "onset_of_direct_absorption_at_1_per_μm_eV": 7.27, "onset_above_band_gap_eV": 1.22, "onset_of_direct_absorption_at_10_per_μm_eV": 7.46, "direct_absorption_at_589_nm_per_μm": 0, "efficiency_of_an_ideal_solar_cell_0.5_μm_thick_by_direct_absorption_percent": 0.0}, "ground_state": {"method": "r²SCAN+U", "program": "dft", "energy_above_hull_meV_per_atom": 16, "magnetic_order": "ferromagnetic", "kind_of_order_is_decided_in_this_method": false}, "notes_on_the_results": {"notes": ["Every transition is moved up by 0.79 eV, which makes the least direct gap 6.08 eV, as in HSE06. The band gap in HSE06 is 6.05 eV, and without a phonon or the flip of a spin nothing is absorbed between the two.", "The transition across r²SCAN+U's least direct gap, at Γ, is forbidden or nearly so: its Kane energy 2|p|²/m is under 0.01 eV. The first transition at that point whose mean Kane energy is 1 eV or more lies 1.17 eV higher.", "Direct absorption that is under 1 per μm, but can still matter in a thick piece, begins at the least direct gap of 6.08 eV.", "Some polarisation reaches 1 per μm at 7.24 eV, and at 7.32 eV all of them do, a spread of 0.08 eV. By axis, it is first reached at 7.32 eV across c and 7.24 eV along c.", "Up to 13 eV, the mean ε₂, smoothed by 0.1 eV, has peaks of 0.82 at 7.6 eV, 1.4 at 8.7 eV, 1.5 at 11.6 eV and 1.6 at 12.4 eV.", "The remaining notes are on the crystal's structure and ground state.", "The magnetic order is undecided, since the lowest states are too close to rank with confidence.", "The gap depends on the order: in r²SCAN+U and on the same k-points, another state, with opposed spins and no net moment, has a gap that is 0.06 eV wider."]}, "run_times": {"this_property": ["HSE06 single point with band energies (22 atoms, 3×3×3 k-mesh, bands at 4 k-points, spin-polarised): 2.4 min on 16 vCPUs (Intel Xeon).", "r²SCAN+U single point with independent-particle optics (22 atoms, 108 k-points, 189 bands, k·p interpolation between the k-points, spin-polarised): 76 s on 16 vCPUs (Intel Xeon).", "r²SCAN+U single point with independent-particle optics (22 atoms, 108 k-points, 1 k-point for the optics, 59 empty bands, spin-polarised): 36 s on 16 vCPUs (Intel Xeon).", "Together these used 67 vCPU-minutes."]}}